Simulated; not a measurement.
{"material": "amorphous Zn₇₃Sn₂₂In₅ oxide", "nominal_atomic_percent": {"In": 2.23, "O": 55.46, "Sn": 9.8, "Zn": 32.52}, "how_its_cells_were_made": "The learned potential PET-MAD-S 1.6 cooled 6 melts of about 101 atoms (starting temperature 3300 to 3500 K) at 75 to 230 K/ps, with its pressure corrected to DFT's, to 45% of their starting temperature, and then to 300 K in a few ps. VASP, in r²SCAN+rVV10 without spin, then relaxed each glass's atoms and volume at 0 K. Springs kept the hot anions from pairing. So fast a quench leaves more disorder than a real glass has, and the composition may really crystallise or unmix.", "cell": "Number 1 of 6. One cell's values scatter about the glass's.", "atoms_in_the_cell": {"In": 2, "O": 56, "Sn": 10, "Zn": 33}, "structure": {"method": "A learned potential's quench, last relaxed in r²SCAN+rVV10 by our DFT code.", "cubic_cell_side_angstrom": 10.881, "positions_angstrom": {"In": [[0.41, 6.64, 9.8], [8.41, 0.79, 5.98]], "O": [[1.01, 10.15, 6.21], [2.59, 0.64, 0.05], [6.51, 0.05, 5.28], [0.27, 2.97, 10.03], [3.53, 8.45, 9.7], [0.2, 4.09, 3.34], [6.79, 0.83, 8.01], [7.66, 8.46, 9.43], [0.81, 5.69, 5.99], [7.71, 4.17, 1.66], [3.22, 7.46, 6.16], [9.11, 9.87, 6.83], [8.77, 5.72, 3.97], [1.48, 9.34, 3.58], [1.29, 2.68, 7.32], [8.03, 5.6, 10.11], [10.4, 7.98, 0.13], [5.45, 7.31, 0.16], [1.8, 5.53, 8.7], [8.24, 2.55, 10.1], [3.56, 0.1, 8.4], [8.59, 10.61, 0.14], [10.55, 5.21, 0.7], [6.03, 5.04, 4.44], [4.93, 6.7, 8.32], [5.69, 4.36, 10.46], [5.73, 10.16, 10.44], [1.65, 1.35, 4.44], [0.44, 0.01, 9.06], [5.79, 9.13, 7.48], [4.54, 10.83, 2.88], [5.13, 1.92, 0.48], [2.93, 5.37, 3.55], [9.94, 5.12, 8.6], [7.22, 1.08, 2.13], [3.88, 10.38, 5.47], [7.49, 6.88, 6.78], [7.4, 2.7, 4.99], [9.31, 2.1, 7.31], [4.01, 4.6, 6.48], [7.83, 7.15, 1.54], [1.99, 9.04, 0.79], [4.65, 2.04, 6.66], [4.78, 2.57, 4.05], [4.97, 5.46, 1.9], [3.96, 8.18, 2.5], [3.62, 3.29, 9.27], [6.65, 4.13, 7.57], [5.81, 7.79, 4.64], [0.33, 6.7, 2.83], [9.59, 0.74, 4.12], [1.17, 8.34, 8.64], [2.31, 3.53, 1.11], [10.64, 1.51, 1.75], [2.17, 6.15, 0.48], [9.45, 9.3, 2.25]], "Sn": [[1.41, 5.11, 2.12], [6.62, 5.7, 0.72], [2.1, 9.97, 9.72], [9.08, 0.36, 2.08], [5.68, 3.6, 5.82], [5.11, 0.11, 6.99], [3.5, 7.56, 0.7], [8.59, 8.61, 0.38], [9.44, 4.11, 10.35], [5.58, 8.41, 9.38]], "Zn": [[2.65, 5.66, 5.48], [9.42, 6.15, 2.12], [7.65, 2.62, 8.21], [6.88, 2.68, 0.63], [5.22, 7.37, 6.49], [1.18, 1.82, 0.53], [3.15, 3.08, 7.38], [7.73, 4.08, 3.61], [7.83, 8.66, 7.35], [6.36, 1.4, 3.82], [1.49, 1.08, 6.39], [2.4, 9.01, 5.39], [5.32, 9.58, 4.24], [2.81, 7.13, 8.06], [3.52, 1.11, 4.27], [4.42, 4.15, 3.16], [0.26, 10.52, 4.42], [10.78, 9.55, 7.7], [0.25, 2.26, 3.51], [5.05, 4.78, 8.68], [4.06, 1.38, 9.8], [0.44, 8.48, 2.03], [5.44, 0.16, 1.22], [7.36, 6.61, 4.87], [10.58, 5.62, 4.55], [4.16, 3.64, 0.49], [10.73, 1.74, 8.53], [2.89, 9.9, 2.39], [4.69, 6.69, 3.48], [0.48, 4.51, 7.4], [7.99, 5.67, 8.15], [7.36, 0.1, 9.64], [1.95, 4.05, 9.94]]}}, "density": {"method": "The volume that VASP's r²SCAN+rVV10 gave after the learned potential's quench.", "known_error": "It was 4% from the measured density (root mean square) in 45 oxide glasses and dense films.", "g_per_cm3": 5.76}, "thermal_conductivity": {"method": "Calculated by the harmonic theory of Allen and Feldman, in r²SCAN+rVV10 without spin, by our plane-wave PAW DFT code. That relaxed the cell's atoms again at its volume, to 0.003 eV/Å, and found its force constants by perturbation theory, at 500 eV and Γ. They were interpolated to 4×4×4 wavevectors, with the long-ranged forces of the Born charges. A mode's diffusivity sums its couplings to the others by the heat flux, and we gave that sum's delta function a Gaussian's standard deviation of 0.94 meV, which is four spacings of the lower half of the modes. The modes have Bose–Einstein statistics, and the structure is frozen at every temperature. Anharmonicity, the long free paths of sound waves, any electrons' heat and a film's interfaces are left out.", "known_error": "It usually reads low, and it failed its check on films. For about 55 bulk oxide glasses at room temperature, it gave a median 0.8 of the measured value, and 0.65 to 1.1 for eight in ten. About a quarter of those were measured as diffusivities, which we multiplied by our own heat capacities. For 19 oxide and nitride films the median was 0.8 too, but that range was 0.5 to 1.6, and it predicted the changes between one laboratory's films no better than assuming none. In–Zn and In–Ga–Zn oxides read 0.45 to 0.75, and no oxide of Hf or Zr could be checked. Other temperatures are nearly unchecked, and the cold values can be much lower still, as Si₃N₄'s was at 100 K.", "at_300_k_w_per_m_k": 0.736, "along_x_y_and_z_at_300_k_w_per_m_k": [0.725, 0.733, 0.749], "by_temperature_w_per_m_k": {"100 K": 0.44, "150 K": 0.561, "200 K": 0.642, "250 K": 0.698, "300 K": 0.736, "400 K": 0.782, "500 K": 0.806, "600 K": 0.821}}, "dielectric_response": {"method": "Perturbation theory in r²SCAN+rVV10 by our DFT code, on a shifted 2×2×2 mesh, with the ions' part from the harmonic modes at Γ. One soft mode can dominate that part in a cell.", "known_error": "These weren't themselves checked against measurements. In 356 oxide cells both constants were a median 2% above those of a method in VASP, whose static constant erred by about 25% against measured oxides. That one was 1.6 to 1.8 times too high for five of nine films with much La or Zr, and only 0.4 to 0.6 of the four highest measured constants, those of Nb₂O₅, SrTa₂O₆, LaLuO₃ and a bismuth borate.", "electronic_dielectric_constant": 4.16, "static_dielectric_constant": 16.0, "mean_born_charges_e": {"In": 3.27, "O": -2.04, "Sn": 3.87, "Zn": 2.09}}, "notes_on_the_results": {"remarks": ["3 of the 6 melts showed Bragg peaks at first, and ended amorphous only when cooled again, faster."]}, "run_times": ["r²SCAN+rVV10 relaxation, perturbation theory with a field and Allen–Feldman sums in our DFT code (101 atoms): 692 s on 16 vCPUs (AMD EPYC)."]}